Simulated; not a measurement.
{"material": "amorphous Sr₀.₈Hf₀.₂O₁.₂ on GaN", "family": "amorphous insulators on GaN and silicon carbide", "design": {"channel": "GaN", "host": "Sr", "guest": "Hf", "share": 0.2, "nitrogen": 0}, "what": "one periodic stack of amorphous Sr₀.₈Hf₀.₂O₁.₂ and GaN(0001), with two interfaces", "formula": "Ga120Hf10Sr40H18N120O69", "method": "Quenched from the melt with the learned potential PET-MAD, and partly relaxed in r²SCAN with the channel's inner planes held. The barriers use this stack's line-up, HSE06 edges for the channel, and dielectric-dependent PBE0 edges for the vibrating glass. The channel is two mirrored halves, whose backs are capped with hydrogen and face each other across a gap.", "check_against_measurements": {"summary": "Barriers for holes were compared with 18 photoemission values from three groups, mostly of simple oxides on GaN. A change of insulator within one group's values was 0.63 eV off, against 1.03 eV for predicting no change, but among the metal oxides alone it was hardly better than predicting no change. Barriers for electrons failed the same check (1.6 eV off, no better than no change), and oxynitrides, the interface's own dipole and the other properties are unchecked.", "properties": {"barrier for holes": {"bar": "missed, with an error in a change of 0.63 eV, where 0.5 was allowed and predicting no change gives 1.03", "least_change_taken_as_resolved": "0.65 eV"}}, "failed": {"barrier for electrons": "an error in a change of 1.63 eV, against a bar of 0.50 and 1.60 for predicting no change"}}, "known_limit": "Against 12 measured cases on GaN and SiC, ten of this method's conduction edges were within about 0.8 eV, as often high as low. MgO's was about 3 eV too low, and that of an oxide of Al and Ti 1.5 eV too high. So a change in the barrier for electrons between insulators was no better than predicting none.", "caveats": ["By our own rule, a cell is partly crystallised if its cations' strongest Bragg peak is over half a perfect crystal's. Glassy ones have 0.15 to 0.4 of it, and some lie between.", "The hybrid's gaps of these glasses can miss those of real films by about 2 eV either way. Silica's is 9.9 eV against a measured 8.9 (Afanas'ev and Stesmans, 2000), and MgO's barriers on GaN are 2.3 eV for holes and 0.1 for electrons, against a measured 1.2 and 2.8 (Supardan and colleagues, 2019)."], "quench_ps": 13.8, "partly_crystallised": false, "strongest_bragg_peak_of_the_cations": 0.27, "barriers_ev": {"electrons": 1.468, "holes": 0.193}, "r2scan_gap_at_one_k_point_ev": 1.319, "largest_force_left_ev_angstrom": 0.11, "structure_from_learned_potential": {"lattice_angstrom": [[9.567, 5.524, 0.0], [-9.567, 5.524, 0.0], [0.0, 0.0, 52.67]], "sites_fractional": [["Ga", 0.9984, 0.5111, 0.5348], ["Ga", 0.1793, 0.8359, 0.5347], ["Ga", 0.9999, 0.9896, 0.5349], ["Ga", 0.1517, 0.3239, 0.53], ["Ga", 0.3283, 0.6551, 0.5365], ["Ga", 0.3306, 0.1723, 0.535], ["Ga", 0.5096, 0.5002, 0.5366], ["Ga", 0.6642, 0.8382, 0.5351], ["Ga", 0.5007, 0.999, 0.5221], ["Ga", 0.6607, 0.3193, 0.5344], ["Ga", 0.833, 0.6653, 0.5252], ["Ga", 0.8555, 0.1707, 0.5336], ["N", 0.1712, 0.6678, 0.5215], ["N", 0.3359, 0.0085, 0.5198], ["N", 0.1594, 0.1603, 0.5207], ["N", 0.3336, 0.4902, 0.5228], ["N", 0.4928, 0.8249, 0.5207], ["N", 0.5006, 0.3318, 0.5217], ["N", 0.6666, 0.672, 0.521], ["N", 0.8364, 0.9958, 0.5214], ["N", 0.6781, 0.162, 0.5201], ["N", 0.8237, 0.492, 0.5205], ["N", 0.0076, 0.8283, 0.5202], ["N", 0.0005, 0.3469, 0.5192], ["Ga", 0.1676, 0.6666, 0.4845], ["Ga", 0.33, 0.0012, 0.4825], ["Ga", 0.1658, 0.1654, 0.4836], ["Ga", 0.334, 0.499, 0.4846], ["Ga", 0.4988, 0.8281, 0.4829], ["Ga", 0.4998, 0.3333, 0.4846], ["Ga", 0.6641, 0.6669, 0.4833], ["Ga", 0.8339, 0.9992, 0.4842], ["Ga", 0.6718, 0.1698, 0.4826], ["Ga", 0.8327, 0.4969, 0.483], ["Ga", 0.0031, 0.8351, 0.4829], ["Ga", 0.9999, 0.3355, 0.4827], ["N", 0.0, 0.5, 0.4712], ["N", 0.1667, 0.8333, 0.4712], ["N", 0.0, 0.0, 0.4712], ["N", 0.1667, 0.3333, 0.4712], ["N", 0.3333, 0.6667, 0.4712], ["N", 0.3333, 0.1667, 0.4712], ["N", 0.5, 0.5, 0.4712], ["N", 0.6667, 0.8333, 0.4712], ["N", 0.5, 0.0, 0.4712], ["N", 0.6667, 0.3333, 0.4712], ["N", 0.8333, 0.6667, 0.4712], ["N", 0.8333, 0.1667, 0.4712], ["Ga", 0.0, 0.5, 0.4341], ["Ga", 0.1667, 0.8333, 0.4341], ["Ga", 0.0, 0.0, 0.4341], ["Ga", 0.1667, 0.3333, 0.4341], ["Ga", 0.3333, 0.6667, 0.4341], ["Ga", 0.3333, 0.1667, 0.4341], ["Ga", 0.5, 0.5, 0.4341], ["Ga", 0.6667, 0.8333, 0.4341], ["Ga", 0.5, 0.0, 0.4341], ["Ga", 0.6667, 0.3333, 0.4341], ["Ga", 0.8333, 0.6667, 0.4341], ["Ga", 0.8333, 0.1667, 0.4341], ["N", 0.1667, 0.6667, 0.4219], ["N", 0.3333, 1.0, 0.4219], ["N", 0.1667, 0.1667, 0.4219], ["N", 0.3333, 0.5, 0.4219], ["N", 0.5, 0.8333, 0.4219], ["N", 0.5, 0.3333, 0.4219], ["N", 0.6667, 0.6667, 0.4219], ["N", 0.8333, 1.0, 0.4219], ["N", 0.6667, 0.1667, 0.4219], ["N", 0.8333, 0.5, 0.4219], ["N", 0.0, 0.8333, 0.4219], ["N", 1.0, 0.3333, 0.4219], ["Ga", 0.1667, 0.6667, 0.3848], ["Ga", 0.3333, 1.0, 0.3848], ["Ga", 0.1667, 0.1667, 0.3848], ["Ga", 0.3333, 0.5, 0.3848], ["Ga", 0.5, 0.8333, 0.3848], ["Ga", 0.5, 0.3333, 0.3848], ["Ga", 0.6667, 0.6667, 0.3848], ["Ga", 0.8333, 1.0, 0.3848], ["Ga", 0.6667, 0.1667, 0.3848], ["Ga", 0.8333, 0.5, 0.3848], ["Ga", 0.0, 0.8333, 0.3848], ["Ga", 1.0, 0.3333, 0.3848], ["N", 0.0, 0.5, 0.3726], ["N", 0.1667, 0.8333, 0.3726], ["N", 0.0, 0.0, 0.3726], ["N", 0.1667, 0.3333, 0.3726], ["N", 0.3333, 0.6667, 0.3726], ["N", 0.3333, 0.1667, 0.3726], ["N", 0.5, 0.5, 0.3726], ["N", 0.6667, 0.8333, 0.3726], ["N", 0.5, 0.0, 0.3726], ["N", 0.6667, 0.3333, 0.3726], ["N", 0.8333, 0.6667, 0.3726], ["N", 0.8333, 0.1667, 0.3726], ["Ga", 0.0, 0.5, 0.3355], ["Ga", 0.1667, 0.8333, 0.3355], ["Ga", 0.0, 0.0, 0.3355], ["Ga", 0.1667, 0.3333, 0.3355], ["Ga", 0.3333, 0.6667, 0.3355], ["Ga", 0.3333, 0.1667, 0.3355], ["Ga", 0.5, 0.5, 0.3355], ["Ga", 0.6667, 0.8333, 0.3355], ["Ga", 0.5, 0.0, 0.3355], ["Ga", 0.6667, 0.3333, 0.3355], ["Ga", 0.8333, 0.6667, 0.3355], ["Ga", 0.8333, 0.1667, 0.3355], ["N", 0.1667, 0.6667, 0.3233], ["N", 0.3333, 1.0, 0.3233], ["N", 0.1667, 0.1667, 0.3233], ["N", 0.3333, 0.5, 0.3233], ["N", 0.5, 0.8333, 0.3233], ["N", 0.5, 0.3333, 0.3233], ["N", 0.6667, 0.6667, 0.3233], ["N", 0.8333, 1.0, 0.3233], ["N", 0.6667, 0.1667, 0.3233], ["N", 0.8333, 0.5, 0.3233], ["N", 0.0, 0.8333, 0.3233], ["N", 1.0, 0.3333, 0.3233], ["H", 0.3333, 1.0, 0.3039], ["H", 0.1667, 0.1667, 0.3039], ["H", 0.3333, 0.5, 0.3039], ["H", 0.5, 0.8333, 0.3039], ["H", 0.6667, 0.6667, 0.3039], ["H", 0.6667, 0.1667, 0.3039], ["H", 0.8333, 0.5, 0.3039], ["H", 0.0, 0.8333, 0.3039], ["H", 1.0, 0.3333, 0.3039], ["Ga", 0.0044, 0.4995, 0.0111], ["Ga", 0.1727, 0.8342, 0.9971], ["Ga", 0.0068, 0.0057, 0.9984], ["Ga", 0.1688, 0.3344, 0.9996], ["Ga", 0.3444, 0.6697, 0.9976], ["Ga", 0.3249, 0.1578, 0.0009], ["Ga", 0.5022, 0.495, 0.9967], ["Ga", 0.6655, 0.8335, 0.0089], ["Ga", 0.5024, 0.0081, 0.9989], ["Ga", 0.6749, 0.3345, 0.9978], ["Ga", 0.8388, 0.6767, 0.9969], ["Ga", 0.8327, 0.163, 0.0011], ["N", 0.175, 0.6671, 0.012], ["N", 0.3336, 0.9946, 0.0127], ["N", 0.1644, 0.1698, 0.0132], ["N", 0.3381, 0.5005, 0.0111], ["N", 0.5011, 0.8398, 0.0127], ["N", 0.5032, 0.3291, 0.0106], ["N", 0.6675, 0.6648, 0.0113], ["N", 0.8363, 0.9987, 0.0133], ["N", 0.6706, 0.1693, 0.0126], ["N", 0.8373, 0.5064, 0.0118], ["N", 0.0064, 0.8379, 0.0108], ["N", 0.9996, 0.3291, 0.0134], ["Ga", 0.1721, 0.6718, 0.0498], ["Ga", 0.3332, 0.9993, 0.0491], ["Ga", 0.1664, 0.1668, 0.0495], ["Ga", 0.3345, 0.5001, 0.0482], ["Ga", 0.4975, 0.8346, 0.05], ["Ga", 0.5, 0.3323, 0.0481], ["Ga", 0.6664, 0.6629, 0.0494], ["Ga", 0.8366, 0.0018, 0.0504], ["Ga", 0.6663, 0.167, 0.0491], ["Ga", 0.8295, 0.5004, 0.0497], ["Ga", 0.0015, 0.8344, 0.048], ["Ga", 0.0004, 0.3295, 0.0507], ["N", 0.0, 0.5, 0.0615], ["N", 0.1667, 0.8333, 0.0615], ["N", 0.0, 0.0, 0.0615], ["N", 0.1667, 0.3333, 0.0615], ["N", 0.3333, 0.6667, 0.0615], ["N", 0.3333, 0.1667, 0.0615], ["N", 0.5, 0.5, 0.0615], ["N", 0.6667, 0.8333, 0.0615], ["N", 0.5, 0.0, 0.0615], ["N", 0.6667, 0.3333, 0.0615], ["N", 0.8333, 0.6667, 0.0615], ["N", 0.8333, 0.1667, 0.0615], ["Ga", 0.0, 0.5, 0.0986], ["Ga", 0.1667, 0.8333, 0.0986], ["Ga", 0.0, 0.0, 0.0986], ["Ga", 0.1667, 0.3333, 0.0986], ["Ga", 0.3333, 0.6667, 0.0986], ["Ga", 0.3333, 0.1667, 0.0986], ["Ga", 0.5, 0.5, 0.0986], ["Ga", 0.6667, 0.8333, 0.0986], ["Ga", 0.5, 0.0, 0.0986], ["Ga", 0.6667, 0.3333, 0.0986], ["Ga", 0.8333, 0.6667, 0.0986], ["Ga", 0.8333, 0.1667, 0.0986], ["N", 0.1667, 0.6667, 0.1108], ["N", 0.3333, 1.0, 0.1108], ["N", 0.1667, 0.1667, 0.1108], ["N", 0.3333, 0.5, 0.1108], ["N", 0.5, 0.8333, 0.1108], ["N", 0.5, 0.3333, 0.1108], ["N", 0.6667, 0.6667, 0.1108], ["N", 0.8333, 1.0, 0.1108], ["N", 0.6667, 0.1667, 0.1108], ["N", 0.8333, 0.5, 0.1108], ["N", 0.0, 0.8333, 0.1108], ["N", 1.0, 0.3333, 0.1108], ["Ga", 0.1667, 0.6667, 0.1479], ["Ga", 0.3333, 1.0, 0.1479], ["Ga", 0.1667, 0.1667, 0.1479], ["Ga", 0.3333, 0.5, 0.1479], ["Ga", 0.5, 0.8333, 0.1479], ["Ga", 0.5, 0.3333, 0.1479], ["Ga", 0.6667, 0.6667, 0.1479], ["Ga", 0.8333, 1.0, 0.1479], ["Ga", 0.6667, 0.1667, 0.1479], ["Ga", 0.8333, 0.5, 0.1479], ["Ga", 0.0, 0.8333, 0.1479], ["Ga", 1.0, 0.3333, 0.1479], ["N", 0.0, 0.5, 0.1601], ["N", 0.1667, 0.8333, 0.1601], ["N", 0.0, 0.0, 0.1601], ["N", 0.1667, 0.3333, 0.1601], ["N", 0.3333, 0.6667, 0.1601], ["N", 0.3333, 0.1667, 0.1601], ["N", 0.5, 0.5, 0.1601], ["N", 0.6667, 0.8333, 0.1601], ["N", 0.5, 0.0, 0.1601], ["N", 0.6667, 0.3333, 0.1601], ["N", 0.8333, 0.6667, 0.1601], ["N", 0.8333, 0.1667, 0.1601], ["Ga", 0.0, 0.5, 0.1972], ["Ga", 0.1667, 0.8333, 0.1972], ["Ga", 0.0, 0.0, 0.1972], ["Ga", 0.1667, 0.3333, 0.1972], ["Ga", 0.3333, 0.6667, 0.1972], ["Ga", 0.3333, 0.1667, 0.1972], ["Ga", 0.5, 0.5, 0.1972], ["Ga", 0.6667, 0.8333, 0.1972], ["Ga", 0.5, 0.0, 0.1972], ["Ga", 0.6667, 0.3333, 0.1972], ["Ga", 0.8333, 0.6667, 0.1972], ["Ga", 0.8333, 0.1667, 0.1972], ["N", 0.1667, 0.6667, 0.2094], ["N", 0.3333, 1.0, 0.2094], ["N", 0.1667, 0.1667, 0.2094], ["N", 0.3333, 0.5, 0.2094], ["N", 0.5, 0.8333, 0.2094], ["N", 0.5, 0.3333, 0.2094], ["N", 0.6667, 0.6667, 0.2094], ["N", 0.8333, 1.0, 0.2094], ["N", 0.6667, 0.1667, 0.2094], ["N", 0.8333, 0.5, 0.2094], ["N", 0.0, 0.8333, 0.2094], ["N", 1.0, 0.3333, 0.2094], ["H", 0.3333, 1.0, 0.2288], ["H", 0.1667, 0.1667, 0.2288], ["H", 0.3333, 0.5, 0.2288], ["H", 0.5, 0.8333, 0.2288], ["H", 0.6667, 0.6667, 0.2288], ["H", 0.6667, 0.1667, 0.2288], ["H", 0.8333, 0.5, 0.2288], ["H", 0.0, 0.8333, 0.2288], ["H", 1.0, 0.3333, 0.2288], ["O", 0.7513, 0.901, 0.8647], ["Sr", 0.2228, 0.4761, 0.6551], ["Sr", 0.952, 0.5381, 0.8426], ["Sr", 0.563, 0.1663, 0.8232], ["Sr", 0.8503, 0.9864, 0.5953], ["O", 0.6348, 0.2506, 0.5666], ["O", 0.7629, 0.2955, 0.7873], ["O", 0.2675, 0.6094, 0.9053], ["Sr", 0.6895, 0.4948, 0.7199], ["O", 0.758, 0.7796, 0.6269], ["O", 0.9723, 0.2125, 0.5627], ["Sr", 0.2928, 0.1665, 0.6471], ["O", 0.7127, 0.7121, 0.9106], ["O", 0.4229, 0.7497, 0.8224], ["Sr", 0.0213, 0.5037, 0.7075], ["Hf", 0.1765, 0.9257, 0.8695], ["Sr", 0.9874, 0.1848, 0.7232], ["O", 0.7609, 0.453, 0.6162], ["O", 0.7418, 0.0761, 0.7329], ["Sr", 0.2741, 0.0669, 0.7088], ["O", 0.4203, 0.0833, 0.6721], ["O", 0.2678, 0.1085, 0.9688], ["O", 0.3987, 0.6952, 0.9647], ["O", 0.9763, 0.0142, 0.9644], ["O", 0.0466, 0.0066, 0.8622], ["Sr", 0.9104, 0.0902, 0.6575], ["O", 0.3706, 0.0632, 0.6108], ["O", 0.8947, 0.2663, 0.9238], ["O", 0.3454, 0.9269, 0.8887], ["O", 0.7737, 0.3927, 0.6927], ["O", 0.6847, 0.4184, 0.8287], ["Sr", 0.5835, 0.7077, 0.6623], ["O", 0.06, 0.6644, 0.6712], ["Sr", 0.3032, 0.8005, 0.6812], ["O", 0.5163, 0.0422, 0.9645], ["O", 0.5818, 0.6311, 0.7099], ["O", 0.9939, 0.2983, 0.6811], ["O", 0.6549, 0.6543, 0.8159], ["Sr", 0.5727, 0.1165, 0.7576], ["Sr", 0.5214, 0.9924, 0.6404], ["Sr", 0.7274, 0.8312, 0.9474], ["O", 0.2874, 0.5967, 0.6986], ["Sr", 0.8859, 0.4393, 0.6519], ["Hf", 0.0715, 0.4494, 0.9018], ["Hf", 0.1801, 0.9895, 0.5917], ["O", 0.921, 0.0106, 0.9157], ["Sr", 0.3649, 0.8362, 0.934], ["O", 0.5363, 0.3183, 0.7508], ["O", 0.0521, 0.5651, 0.8003], ["Sr", 0.4897, 0.8333, 0.8699], ["O", 0.8469, 0.6843, 0.9625], ["O", 0.7142, 0.0908, 0.6124], ["Sr", 0.459, 0.2551, 0.9463], ["Sr", 0.2466, 0.2566, 0.8747], ["O", 0.6536, 0.9461, 0.6753], ["O", 0.0, 0.3814, 0.8681], ["O", 0.3703, 0.4076, 0.6272], ["Sr", 0.98, 0.812, 0.6514], ["O", 0.4065, 0.4865, 0.7819], ["O", 0.5996, 0.095, 0.864], ["O", 0.4215, 0.4782, 0.8439], ["Sr", 0.3245, 0.2259, 0.7733], ["Sr", 0.5225, 0.3294, 0.5982], ["Sr", 0.8123, 0.131, 0.8829], ["Hf", 0.6214, 0.5107, 0.8515], ["Sr", 0.9676, 0.556, 0.9566], ["O", 0.0336, 0.8288, 0.8974], ["O", 0.3462, 0.1163, 0.8549], ["O", 0.218, 0.217, 0.7344], ["O", 0.1195, 0.7935, 0.8414], ["O", 0.8296, 0.1403, 0.9665], ["O", 0.6456, 0.8661, 0.5686], ["Sr", 0.1737, 0.6629, 0.5995], ["Sr", 0.6764, 0.4805, 0.7835], ["O", 0.0657, 0.4209, 0.6197], ["O", 0.07, 0.8071, 0.6108], ["O", 0.391, 0.0499, 0.7907], ["O", 0.3212, 0.6229, 0.5705], ["O", 0.8053, 0.6673, 0.8626], ["Sr", 0.1871, 0.3207, 0.5941], ["Sr", 0.8538, 0.3247, 0.5922], ["O", 0.0546, 0.401, 0.7474], ["O", 0.2966, 0.1815, 0.5689], ["O", 0.6143, 0.2314, 0.9155], ["O", 0.3144, 0.1397, 0.9075], ["Hf", 0.9431, 0.4395, 0.7724], ["O", 0.2477, 0.8786, 0.5673], ["Sr", 0.5797, 0.849, 0.7192], ["O", 0.5109, 0.4809, 0.9626], ["Hf", 0.4557, 0.5956, 0.8134], ["O", 0.6301, 0.9767, 0.9221], ["O", 0.569, 0.5242, 0.5697], ["O", 0.3953, 0.7331, 0.6371], ["Hf", 0.6891, 0.1509, 0.9418], ["O", 0.9656, 0.5384, 0.9135], ["Sr", 0.3399, 0.4791, 0.7315], ["Sr", 0.8409, 0.6538, 0.5913], ["Sr", 0.2542, 0.8054, 0.8044], ["O", 0.8739, 0.5452, 0.7534], ["Sr", 0.87, 0.8572, 0.8311], ["Hf", 0.4751, 0.1463, 0.8858], ["O", 0.1404, 0.3364, 0.9653], ["O", 0.7146, 0.3386, 0.9636], ["O", 0.1437, 0.3105, 0.9134], ["O", 0.1688, 0.7905, 0.9636], ["Hf", 0.8652, 0.8538, 0.8897], ["Sr", 0.3415, 0.5003, 0.9385], ["Sr", 0.5202, 0.0084, 0.5804], ["Sr", 0.6421, 0.1457, 0.6964], ["Hf", 0.0022, 0.1831, 0.9414], ["O", 0.5545, 0.3757, 0.8799], ["Sr", 0.7376, 0.5098, 0.9139], ["Sr", 0.1134, 0.9431, 0.9385], ["O", 0.9766, 0.5467, 0.5676], ["Sr", 0.5107, 0.6621, 0.5991], ["O", 0.0836, 0.0297, 0.6755], ["O", 0.421, 0.9569, 0.7217], ["O", 0.1025, 0.0898, 0.6147], ["O", 0.9989, 0.9315, 0.5677]]}, "structure_after_r2scan": {"lattice_angstrom": [[9.567, 5.524, 0.0], [-9.567, 5.524, 0.0], [0.0, 0.0, 52.67]], "sites_fractional": [["Ga", 0.9955, 0.5095, 0.5352], ["Ga", 0.1756, 0.8356, 0.5347], ["Ga", 0.9955, 0.9898, 0.5345], ["Ga", 0.1634, 0.3319, 0.5269], ["Ga", 0.3251, 0.6556, 0.5361], ["Ga", 0.3282, 0.1716, 0.5351], ["Ga", 0.5097, 0.5023, 0.5361], ["Ga", 0.6611, 0.8377, 0.5352], ["Ga", 0.5005, 0.0002, 0.523], ["Ga", 0.6566, 0.3195, 0.5343], ["Ga", 0.834, 0.665, 0.5264], ["Ga", 0.8492, 0.1693, 0.5345], ["N", 0.1674, 0.667, 0.5213], ["N", 0.3349, 0.0082, 0.52], ["N", 0.1578, 0.1606, 0.5203], ["N", 0.3384, 0.4969, 0.5215], ["N", 0.4903, 0.8253, 0.5205], ["N", 0.4973, 0.3322, 0.5214], ["N", 0.6683, 0.6733, 0.5211], ["N", 0.8331, 0.9964, 0.5212], ["N", 0.6764, 0.1637, 0.52], ["N", 0.8217, 0.4908, 0.5202], ["N", 0.0063, 0.8296, 0.5201], ["N", 0.0019, 0.3445, 0.5201], ["Ga", 0.167, 0.6667, 0.4846], ["Ga", 0.3302, 0.0012, 0.4829], ["Ga", 0.1654, 0.1644, 0.4833], ["Ga", 0.3359, 0.5013, 0.4839], ["Ga", 0.4986, 0.8288, 0.4831], ["Ga", 0.4995, 0.3335, 0.4846], ["Ga", 0.6651, 0.6675, 0.4837], ["Ga", 0.8334, 0.9995, 0.4844], ["Ga", 0.6714, 0.1697, 0.4829], ["Ga", 0.8321, 0.4971, 0.4832], ["Ga", 0.0025, 0.8345, 0.4832], ["Ga", 0.9989, 0.3353, 0.4833], ["N", 0.0, 0.5, 0.4712], ["N", 0.1667, 0.8333, 0.4712], ["N", 0.0, 0.0, 0.4712], ["N", 0.1667, 0.3333, 0.4712], ["N", 0.3333, 0.6667, 0.4712], ["N", 0.3333, 0.1667, 0.4712], ["N", 0.5, 0.5, 0.4712], ["N", 0.6667, 0.8333, 0.4712], ["N", 0.5, 0.0, 0.4712], ["N", 0.6667, 0.3333, 0.4712], ["N", 0.8333, 0.6667, 0.4712], ["N", 0.8333, 0.1667, 0.4712], ["Ga", 0.0, 0.5, 0.4341], ["Ga", 0.1667, 0.8333, 0.4341], ["Ga", 0.0, 0.0, 0.4341], ["Ga", 0.1667, 0.3333, 0.4341], ["Ga", 0.3333, 0.6667, 0.4341], ["Ga", 0.3333, 0.1667, 0.4341], ["Ga", 0.5, 0.5, 0.4341], ["Ga", 0.6667, 0.8333, 0.4341], ["Ga", 0.5, 0.0, 0.4341], ["Ga", 0.6667, 0.3333, 0.4341], ["Ga", 0.8333, 0.6667, 0.4341], ["Ga", 0.8333, 0.1667, 0.4341], ["N", 0.1667, 0.6667, 0.4219], ["N", 0.3333, 1.0, 0.4219], ["N", 0.1667, 0.1667, 0.4219], ["N", 0.3333, 0.5, 0.4219], ["N", 0.5, 0.8333, 0.4219], ["N", 0.5, 0.3333, 0.4219], ["N", 0.6667, 0.6667, 0.4219], ["N", 0.8333, 1.0, 0.4219], ["N", 0.6667, 0.1667, 0.4219], ["N", 0.8333, 0.5, 0.4219], ["N", 0.0, 0.8333, 0.4219], ["N", 1.0, 0.3333, 0.4219], ["Ga", 0.1667, 0.6667, 0.3848], ["Ga", 0.3333, 1.0, 0.3848], ["Ga", 0.1667, 0.1667, 0.3848], ["Ga", 0.3333, 0.5, 0.3848], ["Ga", 0.5, 0.8333, 0.3848], ["Ga", 0.5, 0.3333, 0.3848], ["Ga", 0.6667, 0.6667, 0.3848], ["Ga", 0.8333, 1.0, 0.3848], ["Ga", 0.6667, 0.1667, 0.3848], ["Ga", 0.8333, 0.5, 0.3848], ["Ga", 0.0, 0.8333, 0.3848], ["Ga", 1.0, 0.3333, 0.3848], ["N", 0.0, 0.5, 0.3726], ["N", 0.1667, 0.8333, 0.3726], ["N", 0.0, 0.0, 0.3726], ["N", 0.1667, 0.3333, 0.3726], ["N", 0.3333, 0.6667, 0.3726], ["N", 0.3333, 0.1667, 0.3726], ["N", 0.5, 0.5, 0.3726], ["N", 0.6667, 0.8333, 0.3726], ["N", 0.5, 0.0, 0.3726], ["N", 0.6667, 0.3333, 0.3726], ["N", 0.8333, 0.6667, 0.3726], ["N", 0.8333, 0.1667, 0.3726], ["Ga", 0.0, 0.5, 0.3355], ["Ga", 0.1667, 0.8333, 0.3355], ["Ga", 0.0, 0.0, 0.3355], ["Ga", 0.1667, 0.3333, 0.3355], ["Ga", 0.3333, 0.6667, 0.3355], ["Ga", 0.3333, 0.1667, 0.3355], ["Ga", 0.5, 0.5, 0.3355], ["Ga", 0.6667, 0.8333, 0.3355], ["Ga", 0.5, 0.0, 0.3355], ["Ga", 0.6667, 0.3333, 0.3355], ["Ga", 0.8333, 0.6667, 0.3355], ["Ga", 0.8333, 0.1667, 0.3355], ["N", 0.1667, 0.6667, 0.3233], ["N", 0.3333, 1.0, 0.3233], ["N", 0.1667, 0.1667, 0.3233], ["N", 0.3333, 0.5, 0.3233], ["N", 0.5, 0.8333, 0.3233], ["N", 0.5, 0.3333, 0.3233], ["N", 0.6667, 0.6667, 0.3233], ["N", 0.8333, 1.0, 0.3233], ["N", 0.6667, 0.1667, 0.3233], ["N", 0.8333, 0.5, 0.3233], ["N", 0.0, 0.8333, 0.3233], ["N", 1.0, 0.3333, 0.3233], ["H", 0.3333, 1.0, 0.3039], ["H", 0.1667, 0.1667, 0.3039], ["H", 0.3333, 0.5, 0.3039], ["H", 0.5, 0.8333, 0.3039], ["H", 0.6667, 0.6667, 0.3039], ["H", 0.6667, 0.1667, 0.3039], ["H", 0.8333, 0.5, 0.3039], ["H", 0.0, 0.8333, 0.3039], ["H", 1.0, 0.3333, 0.3039], ["Ga", 0.003, 0.4995, 0.01], ["Ga", 0.1699, 0.8354, 0.9969], ["Ga", 0.0052, 0.006, 0.9979], ["Ga", 0.1673, 0.3341, 0.9989], ["Ga", 0.3392, 0.6679, 0.9977], ["Ga", 0.3267, 0.1616, 0.9998], ["Ga", 0.501, 0.4991, 0.9974], ["Ga", 0.6648, 0.8349, 0.0088], ["Ga", 0.5007, 0.0086, 0.9985], ["Ga", 0.674, 0.3344, 0.9983], ["Ga", 0.8364, 0.6774, 0.9981], ["Ga", 0.8307, 0.1631, 0.0003], ["N", 0.172, 0.6682, 0.0119], ["N", 0.3324, 0.9971, 0.0122], ["N", 0.1645, 0.17, 0.0127], ["N", 0.3349, 0.5002, 0.0114], ["N", 0.499, 0.8392, 0.0123], ["N", 0.5036, 0.3322, 0.0107], ["N", 0.6661, 0.6667, 0.0123], ["N", 0.8359, 0.0002, 0.0129], ["N", 0.6693, 0.1685, 0.0126], ["N", 0.8364, 0.5066, 0.012], ["N", 0.0054, 0.8396, 0.0112], ["N", 0.9979, 0.3291, 0.0129], ["Ga", 0.1712, 0.6713, 0.0495], ["Ga", 0.3329, 0.9997, 0.0486], ["Ga", 0.1665, 0.1669, 0.049], ["Ga", 0.3338, 0.4997, 0.0482], ["Ga", 0.497, 0.8347, 0.0497], ["Ga", 0.4998, 0.3325, 0.0479], ["Ga", 0.6662, 0.6635, 0.0497], ["Ga", 0.8368, 0.0022, 0.05], ["Ga", 0.6662, 0.1668, 0.049], ["Ga", 0.8299, 0.5005, 0.0496], ["Ga", 0.0017, 0.8351, 0.048], ["Ga", 0.0003, 0.3297, 0.0502], ["N", 0.0, 0.5, 0.0615], ["N", 0.1667, 0.8333, 0.0615], ["N", 0.0, 0.0, 0.0615], ["N", 0.1667, 0.3333, 0.0615], ["N", 0.3333, 0.6667, 0.0615], ["N", 0.3333, 0.1667, 0.0615], ["N", 0.5, 0.5, 0.0615], ["N", 0.6667, 0.8333, 0.0615], ["N", 0.5, 0.0, 0.0615], ["N", 0.6667, 0.3333, 0.0615], ["N", 0.8333, 0.6667, 0.0615], ["N", 0.8333, 0.1667, 0.0615], ["Ga", 0.0, 0.5, 0.0986], ["Ga", 0.1667, 0.8333, 0.0986], ["Ga", 0.0, 0.0, 0.0986], ["Ga", 0.1667, 0.3333, 0.0986], ["Ga", 0.3333, 0.6667, 0.0986], ["Ga", 0.3333, 0.1667, 0.0986], ["Ga", 0.5, 0.5, 0.0986], ["Ga", 0.6667, 0.8333, 0.0986], ["Ga", 0.5, 0.0, 0.0986], ["Ga", 0.6667, 0.3333, 0.0986], ["Ga", 0.8333, 0.6667, 0.0986], ["Ga", 0.8333, 0.1667, 0.0986], ["N", 0.1667, 0.6667, 0.1108], ["N", 0.3333, 1.0, 0.1108], ["N", 0.1667, 0.1667, 0.1108], ["N", 0.3333, 0.5, 0.1108], ["N", 0.5, 0.8333, 0.1108], ["N", 0.5, 0.3333, 0.1108], ["N", 0.6667, 0.6667, 0.1108], ["N", 0.8333, 1.0, 0.1108], ["N", 0.6667, 0.1667, 0.1108], ["N", 0.8333, 0.5, 0.1108], ["N", 0.0, 0.8333, 0.1108], ["N", 1.0, 0.3333, 0.1108], ["Ga", 0.1667, 0.6667, 0.1479], ["Ga", 0.3333, 1.0, 0.1479], ["Ga", 0.1667, 0.1667, 0.1479], ["Ga", 0.3333, 0.5, 0.1479], ["Ga", 0.5, 0.8333, 0.1479], ["Ga", 0.5, 0.3333, 0.1479], ["Ga", 0.6667, 0.6667, 0.1479], ["Ga", 0.8333, 1.0, 0.1479], ["Ga", 0.6667, 0.1667, 0.1479], ["Ga", 0.8333, 0.5, 0.1479], ["Ga", 0.0, 0.8333, 0.1479], ["Ga", 1.0, 0.3333, 0.1479], ["N", 0.0, 0.5, 0.1601], ["N", 0.1667, 0.8333, 0.1601], ["N", 0.0, 0.0, 0.1601], ["N", 0.1667, 0.3333, 0.1601], ["N", 0.3333, 0.6667, 0.1601], ["N", 0.3333, 0.1667, 0.1601], ["N", 0.5, 0.5, 0.1601], ["N", 0.6667, 0.8333, 0.1601], ["N", 0.5, 0.0, 0.1601], ["N", 0.6667, 0.3333, 0.1601], ["N", 0.8333, 0.6667, 0.1601], ["N", 0.8333, 0.1667, 0.1601], ["Ga", 0.0, 0.5, 0.1972], ["Ga", 0.1667, 0.8333, 0.1972], ["Ga", 0.0, 0.0, 0.1972], ["Ga", 0.1667, 0.3333, 0.1972], ["Ga", 0.3333, 0.6667, 0.1972], ["Ga", 0.3333, 0.1667, 0.1972], ["Ga", 0.5, 0.5, 0.1972], ["Ga", 0.6667, 0.8333, 0.1972], ["Ga", 0.5, 0.0, 0.1972], ["Ga", 0.6667, 0.3333, 0.1972], ["Ga", 0.8333, 0.6667, 0.1972], ["Ga", 0.8333, 0.1667, 0.1972], ["N", 0.1667, 0.6667, 0.2094], ["N", 0.3333, 1.0, 0.2094], ["N", 0.1667, 0.1667, 0.2094], ["N", 0.3333, 0.5, 0.2094], ["N", 0.5, 0.8333, 0.2094], ["N", 0.5, 0.3333, 0.2094], ["N", 0.6667, 0.6667, 0.2094], ["N", 0.8333, 1.0, 0.2094], ["N", 0.6667, 0.1667, 0.2094], ["N", 0.8333, 0.5, 0.2094], ["N", 0.0, 0.8333, 0.2094], ["N", 1.0, 0.3333, 0.2094], ["H", 0.3333, 1.0, 0.2288], ["H", 0.1667, 0.1667, 0.2288], ["H", 0.3333, 0.5, 0.2288], ["H", 0.5, 0.8333, 0.2288], ["H", 0.6667, 0.6667, 0.2288], ["H", 0.6667, 0.1667, 0.2288], ["H", 0.8333, 0.5, 0.2288], ["H", 0.0, 0.8333, 0.2288], ["H", 1.0, 0.3333, 0.2288], ["O", 0.7337, 0.902, 0.8651], ["Sr", 0.1958, 0.4727, 0.6543], ["Sr", 0.9494, 0.5316, 0.8386], ["Sr", 0.542, 0.1684, 0.8237], ["Sr", 0.8316, 0.985, 0.5951], ["O", 0.6154, 0.2453, 0.5661], ["O", 0.7616, 0.2984, 0.785], ["O", 0.2701, 0.6095, 0.9019], ["Sr", 0.6679, 0.5027, 0.7181], ["O", 0.7392, 0.7811, 0.627], ["O", 0.9264, 0.1978, 0.5662], ["Sr", 0.2666, 0.171, 0.6473], ["O", 0.714, 0.7115, 0.9099], ["O", 0.4127, 0.7488, 0.8207], ["Sr", 0.9881, 0.4986, 0.7065], ["Hf", 0.1631, 0.9157, 0.8682], ["Sr", 0.9707, 0.1803, 0.7183], ["O", 0.7369, 0.4512, 0.6155], ["O", 0.7276, 0.0815, 0.7304], ["Sr", 0.2344, 0.0511, 0.7085], ["O", 0.3782, 0.0683, 0.6717], ["O", 0.2884, 0.135, 0.9668], ["O", 0.3714, 0.6855, 0.9643], ["O", 0.9828, 0.0185, 0.9637], ["O", 0.0265, 0.9881, 0.8591], ["Sr", 0.8636, 0.0899, 0.6556], ["O", 0.3528, 0.0649, 0.6107], ["O", 0.8894, 0.2686, 0.9232], ["O", 0.3277, 0.933, 0.8913], ["O", 0.7362, 0.391, 0.6902], ["O", 0.6821, 0.4218, 0.8252], ["Sr", 0.5575, 0.7063, 0.6618], ["O", 0.0315, 0.6766, 0.6729], ["Sr", 0.2763, 0.7974, 0.6826], ["O", 0.5147, 0.04, 0.9643], ["O", 0.558, 0.6367, 0.7071], ["O", 0.9584, 0.3015, 0.678], ["O", 0.6371, 0.6494, 0.8131], ["Sr", 0.5634, 0.1239, 0.757], ["Sr", 0.4862, 0.9852, 0.6404], ["Sr", 0.7303, 0.8205, 0.9476], ["O", 0.25, 0.5853, 0.6966], ["Sr", 0.8633, 0.4495, 0.6518], ["Hf", 0.0713, 0.4504, 0.9], ["Hf", 0.1643, 0.9887, 0.5917], ["O", 0.9179, 0.0155, 0.9146], ["Sr", 0.3622, 0.8392, 0.9343], ["O", 0.5312, 0.3272, 0.7503], ["O", 0.0459, 0.5711, 0.7966], ["Sr", 0.462, 0.8251, 0.8697], ["O", 0.8386, 0.6868, 0.9641], ["O", 0.6931, 0.0866, 0.6144], ["Sr", 0.4805, 0.2899, 0.9454], ["Sr", 0.2377, 0.2581, 0.873], ["O", 0.6177, 0.9434, 0.6745], ["O", 0.994, 0.379, 0.8667], ["O", 0.3485, 0.4091, 0.6255], ["Sr", 0.9638, 0.8278, 0.6513], ["O", 0.3783, 0.4874, 0.7795], ["O", 0.5783, 0.0881, 0.8634], ["O", 0.4056, 0.4679, 0.841], ["Sr", 0.3163, 0.2331, 0.7713], ["Sr", 0.501, 0.3273, 0.598], ["Sr", 0.79, 0.1293, 0.883], ["Hf", 0.6115, 0.5109, 0.8471], ["Sr", 0.959, 0.5669, 0.9549], ["O", 0.0235, 0.8304, 0.8971], ["O", 0.3266, 0.1085, 0.8554], ["O", 0.2013, 0.2145, 0.7327], ["O", 0.1311, 0.7781, 0.8424], ["O", 0.8239, 0.1367, 0.9658], ["O", 0.6288, 0.8603, 0.5682], ["Sr", 0.1582, 0.6626, 0.5992], ["Sr", 0.6815, 0.4852, 0.7811], ["O", 0.0452, 0.4241, 0.6186], ["O", 0.0532, 0.8075, 0.6107], ["O", 0.3805, 0.0572, 0.7898], ["O", 0.3006, 0.6085, 0.5695], ["O", 0.7902, 0.6664, 0.8606], ["Sr", 0.1603, 0.3197, 0.5933], ["Sr", 0.8312, 0.3229, 0.5929], ["O", 0.0458, 0.3962, 0.7442], ["O", 0.2829, 0.1802, 0.5681], ["O", 0.6166, 0.2396, 0.9141], ["O", 0.3235, 0.1728, 0.9081], ["Hf", 0.9393, 0.4383, 0.7694], ["O", 0.236, 0.8775, 0.5675], ["Sr", 0.5612, 0.8536, 0.7187], ["O", 0.5128, 0.5039, 0.9634], ["Hf", 0.4361, 0.5903, 0.8113], ["O", 0.6226, 0.9818, 0.9209], ["O", 0.562, 0.5269, 0.5693], ["O", 0.3688, 0.7282, 0.6349], ["Hf", 0.685, 0.1537, 0.9412], ["O", 0.9733, 0.5451, 0.9121], ["Sr", 0.3067, 0.4769, 0.7305], ["Sr", 0.8206, 0.6558, 0.5924], ["Sr", 0.2481, 0.8089, 0.8022], ["O", 0.8684, 0.5381, 0.749], ["Sr", 0.8345, 0.8647, 0.8298], ["Hf", 0.4638, 0.1489, 0.8861], ["O", 0.1362, 0.3368, 0.9649], ["O", 0.7139, 0.3378, 0.9643], ["O", 0.1378, 0.3125, 0.9128], ["O", 0.1627, 0.8018, 0.9631], ["Hf", 0.8595, 0.8599, 0.8886], ["Sr", 0.3357, 0.5006, 0.9376], ["Sr", 0.5074, 0.0085, 0.5815], ["Sr", 0.6085, 0.1461, 0.6958], ["Hf", 0.9965, 0.1848, 0.9406], ["O", 0.5524, 0.37, 0.8746], ["Sr", 0.7532, 0.5201, 0.9035], ["Sr", 0.1347, 0.9705, 0.9361], ["O", 0.962, 0.546, 0.5671], ["Sr", 0.4893, 0.655, 0.5994], ["O", 0.053, 0.0443, 0.676], ["O", 0.4004, 0.9558, 0.7219], ["O", 0.0865, 0.089, 0.6137], ["O", 0.9844, 0.9305, 0.5672]]}, "definitions": "The barrier for holes is the channel's valence edge less the insulator's, and that for electrons is the insulator's conduction edge less the channel's. By our own rule, the glass's valence edge passes over one filled level for every 20 anions, which in oxides usually puts it 0.2 to 0.7 eV under the highest, and with nitrogen can put it further. Its conduction edge passes over up to as many empty levels that are spread over fewer than ten atoms.", "run_times": ["r²SCAN and HSE06 on the channel's crystal (4 atoms): 11 s on 16 vCPUs (Intel Xeon).", "melt, quench and vibrations of the glass with PET-MAD, 6 runs (99 atoms): 2,639 to 2,759 s each on 4 vCPUs (AMD EPYC).", "r²SCAN relaxation of the glass in the DFT code, 6 runs (99 atoms): 403 to 711 s each on 16 vCPUs (AMD EPYC).", "levels of the glass in the DFT code, once with HSE06 and twice with dielectric-dependent PBE0, 6 runs (99 atoms): 349 to 619 s each on 16 vCPUs (AMD EPYC).", "melt and quench of the insulator on the channel with PET-MAD, 10 runs (287 atoms): 746 to 2,207 s each on 16 vCPUs (AMD EPYC, Intel Xeon).", "r²SCAN relaxation of the stack in the DFT code, 10 runs (377 atoms): 591 to 1,157 s each on 16 vCPUs (AMD EPYC, Intel Xeon)."]}